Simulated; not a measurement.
{"formula": "Ca2CoC", "space_group": "I-42d", "property": "orbital make-up of the electronic states", "method": {"name": "r²SCAN, with Löwdin's projections of the states", "program": "our DFT code", "known_error": "In our tests on 61 crystals, our DFT code and VASP agreed within 0.05 eV on a centre and 1 point on a share nine times in ten, but another choice of orbitals often changes a share by 10 to 60% of itself, and typically moves a centre by 0.1 eV, or by 0.3 for an early metal's d and 0.7 for a metal's p."}, "notes": ["Our DFT code projects the states on free atoms' orbitals, made orthogonal by Löwdin's method, and our own script averages over energy, so counts and shares are approximate.", "A shell's centre is the mean energy of the middle 80% of its filled states, over all its element's atoms, and its marks are the means around their 10% and 90% points. Its count includes its share of the bonds, so a formally empty shell has one too.", "Energies are from the Fermi level, and states are counted down to −12 eV, or −17 for C 2p. A shell may have gaps between its marks, so its centre is a mean and needn't be a level. Weight in a distant band can pull a mark far out, and the centre too.", "Densities of states are of both spins, and are converged to about 5%, except beside narrow peaks and in dips. Those at the Fermi level are averaged over about 0.1 eV, so beside a steep edge they take in its tail.", "The rest of the states lies in shells that aren't named, such as most elements' outer s, or in no orbital, as between the atoms. Most metals' empty p shells aren't projected on, so their neighbours' counts and shares take in part of that weight.", "The empty d shell of Ca is projected on for the shares, and not for the counts.", "The d shell of Ca is wide enough to take in part of the neighbours' states, so its weight at the Fermi level can be too high.", "The remaining notes are on the crystal's structure and ground state.", "r²SCAN puts the magnetic metals Cr, Fe and Co too low in energy beside many of their compounds, so one that has been made can seem unstable, most of all where that element is among its competing phases.", "r²SCAN can give a metal moments that are too large, or that the real one lacks, and can choose the wrong order."], "caution": "The crystal's structure or ground state is in some doubt; see the notes after the results.", "values": {"filled_shells": {"Co 3d": {"electrons_per_atom": 7.9, "centre_eV": -1.92, "lower_mark_eV": -4.1, "upper_mark_eV": -0.7}, "C 2p": {"electrons_per_atom": 3.9, "centre_eV": -2.89, "lower_mark_eV": -4.6, "upper_mark_eV": -1.1}}, "states_at_the_fermi_level_per_eV_per_atom": 0.12, "mean_states_per_eV_per_atom_in_ranges_from_the_fermi_level": {"−1.5 to 0 eV": 0.8, "−0.3 to 0 eV": 0.29, "0 to 0.3 eV": 0.31, "0 to 1.5 eV": 0.51}, "shares_at_the_fermi_level_percent": {"Ca 3d": 41, "Co 3d": 24, "C 2p": 6, "the rest": 29}, "states_at_the_fermi_level_per_eV_per_atom_of_its_element": {"Ca 3d": 0.099, "Co 3d": 0.12, "C 2p": 0.031}}, "structure": {"cell": {"a": 9.94, "c": 3.616}, "sites": [["Ca", "8d", 0.4521, 0.25, 0.125], ["Co", "4a", 0, 0, 0], ["C", "4b", 0, 0, 0.5]], "relaxed_in": "r²SCAN", "starting_structure": "a calculated one from the Alexandria database"}, "ground_state": {"method": "r²SCAN", "program": "our DFT code", "energy_above_hull_meV_per_atom": 84, "magnetic_order": "antiferromagnetic"}, "notes_on_the_results": {"notes": ["Within 1.5 eV of the Fermi level the density of states, per eV and atom and averaged over about 0.1 eV, is highest (1.80) at −0.80 eV. It stays above half of that from −0.93 to −0.58 eV. Within 1.5 eV of the Fermi level it is lowest (0.12) at the Fermi level.", "The remaining notes are on the crystal's structure and ground state.", "In its magnetic order, a distortion strains the crystal by up to 0.8% and shifts atoms by up to 0.04 Å, which is averaged out in the structure that is given."]}, "run_times": {"this_property": ["Our DFT code, r²SCAN single point with density of states, 2 runs (16 atoms, 5×5×5 k-mesh, 10×10×10 k-mesh for the density of states, spin-polarised): 8.2 to 11 min each on 16 vCPUs (Intel Xeon).", "Of these, the runs added for the analysis of the shells (methods run: r²SCAN) used 3.0 vCPU-hours.", "Of these, the runs added for the analysis of the Fermi level (methods run: r²SCAN) used 2.2 vCPU-hours.", "A calculation may also rest on runs that weren't added for it."]}}